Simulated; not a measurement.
{"formula": "La2PtZnIn", "space_group": "P2_1/m", "property": "Bader charges", "method": {"name": "r²SCAN, with Bader's analysis of the density", "program": "our DFT code", "known_error": "In our tests on over 100 crystals, our DFT code's and VASP's mean charges of an element differed by 0.01 e in the median, and by about 0.3 e at most, in perchlorates, where our DFT code's match a calculation with all the electrons."}, "notes": ["Sites are numbered by element in the order of the structure's list, and are given only where an element's atoms differ by 0.05 e or more.", "A Bader charge is not an oxidation state: in a salt it's usually smaller, and in an alloy it also counts how the atoms share the space.", "Our own script averages the atoms' charges, and gives any maximum of the density on a bond between two like atoms of a non-metal or metalloid to those atoms.", "Electrons between the atoms, as in an electride, count as an atom's unless the density has a maximum there.", "The values leave out spin–orbit coupling."], "structure": {"cell": {"a": 7.447, "b": 4.628, "c": 7.938, "beta": 107.75}, "sites": [["La", "2e", 0.1409, 0.25, 0.3384], ["La", "2e", 0.2937, 0.25, 0.9502], ["Pt", "2e", 0.8816, 0.25, 0.9168], ["Zn", "2e", 0.554, 0.25, 0.6749], ["In", "2e", 0.6625, 0.25, 0.3503]], "relaxed_in": "r²SCAN", "starting_structure": "a calculated one from the Alexandria database"}, "values": {"mean_charges_e": {"La": 1.41, "Pt": -1.44, "Zn": -0.29, "In": -1.09}, "charges_of_unlike_sites_e": {"La1": 1.46, "La2": 1.36}, "mean_basin_volumes_Å3": {"La": 24.5, "Pt": 27.0, "Zn": 19.4, "In": 34.9}}, "ground_state": {"method": "r²SCAN", "program": "our DFT code", "energy_above_hull_meV_per_atom": 54, "magnetic_order": "none"}, "run_times": {"this_property": ["Our DFT code, r²SCAN single point with Bader charges (10 atoms, 336 k-points): 35 s on 16 vCPUs (Intel Xeon)."]}}